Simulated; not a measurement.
{"series": "Al0.67Sc0.33N with n B on cation sites, in a cell of 48 formula units, as a film at -1% strain", "what_changes": "the number n", "about": "These values are gathered from the members' own records, and the series may have further members that aren't given here. A pair of members is compared in the methods that have both. The methods disagree on it if two put it in opposite orders, each by more than any stated margin, and it's otherwise too close to tell if one is within that margin. Signs are counted likewise. A percentage is null where the mean size is within the margin. Agreement between methods doesn't show that they're right.", "quantities": [{"quantity": "the wurtzite phase's gap, in eV", "methods_and_checks": ["DFT, from structures that the learned potential PET-MAD proposed. Each semilocal functional has its own relaxations, and any other method is a single point on those of r²SCAN+rVV10. A film is a bulk cell, strained from its own composition's stress-free wurtzite phase. The gap counts a defect's level. The nearest checks against measurements follow. The HSE06 gap, against AlScN, AlBN, AlYN and ZnMgO films: 12% off on 13 values (mark 10%); the changes are 39% off; 7 of 8 go the right way. This missed our marks."], "members": [{"member": "n = 0 (Al32Sc16N48)", "r²SCAN+rVV10": 3.87, "r²SCAN": 3.89, "PBEsol": 3.41, "LDA": 3.37, "HSE06": 4.79}, {"member": "n = 4 (Al28Sc16B4N48)", "r²SCAN+rVV10": 2.86, "r²SCAN": 2.87, "PBEsol": 2.43, "LDA": 2.42, "HSE06": 3.73}, {"member": "n = 8 (Al24Sc16B8N48)", "r²SCAN+rVV10": 2.52, "r²SCAN": 2.5, "PBEsol": 2.21, "LDA": 2.2, "HSE06": 3.38}], "agreement": {"margin": 0.03, "all methods": {"on_each_member's_sign": {"agree": 3, "disagree": 0}, "on_each_pair's_order": {"agree": 3, "disagree": 0}}, "r²SCAN against r²SCAN+rVV10": {"on_each_member's_sign": {"agree": 3, "disagree": 0}, "on_each_pair's_order": {"agree": 3, "disagree": 0}, "mean_difference": 0.00333, "mean_absolute_difference_as_percent_of_the_mean_size": 0.5, "mean_absolute_difference_in_changes_between_members_as_percent_of_their_mean_size": 3.0}, "PBEsol against r²SCAN+rVV10": {"on_each_member's_sign": {"agree": 3, "disagree": 0}, "on_each_pair's_order": {"agree": 3, "disagree": 0}, "mean_difference": -0.4, "mean_absolute_difference_as_percent_of_the_mean_size": 13.0, "mean_absolute_difference_in_changes_between_members_as_percent_of_their_mean_size": 11.1}, "LDA against r²SCAN+rVV10": {"on_each_member's_sign": {"agree": 3, "disagree": 0}, "on_each_pair's_order": {"agree": 3, "disagree": 0}, "mean_difference": -0.42, "mean_absolute_difference_as_percent_of_the_mean_size": 13.6, "mean_absolute_difference_in_changes_between_members_as_percent_of_their_mean_size": 13.3}, "HSE06 against r²SCAN+rVV10": {"on_each_member's_sign": {"agree": 3, "disagree": 0}, "on_each_pair's_order": {"agree": 3, "disagree": 0}, "mean_difference": 0.883, "mean_absolute_difference_as_percent_of_the_mean_size": 28.6, "mean_absolute_difference_in_changes_between_members_as_percent_of_their_mean_size": 4.4}}}, {"quantity": "the barrier to uniform reversal by the layered hexagonal structure, in meV per formula unit", "methods_and_checks": ["DFT, from structures that the learned potential PET-MAD proposed. Each semilocal functional has its own relaxations, and any other method is a single point on those of r²SCAN+rVV10. A film is a bulk cell, strained from its own composition's stress-free wurtzite phase. A barrier is its top over the starting state, so it leaves out the larger climb from any lower structure on the way. Barriers have no measured values. The nearest checks against measurements follow, for r²SCAN+rVV10. The steepest slope of a uniform reversal's energy against its polarisation, in stress-free cells, against alloy films' coercive fields: 4.0 times as large on 9 values (mark 50%). This missed our marks. In clamped AlScN it's 6 times. Films switch by nuclei and moving walls. That slope's relative changes, against those of coercive fields: the changes are 39% off; 12 of 14 go the right way. This met our marks."], "members": [{"member": "n = 0 (Al32Sc16N48)", "r²SCAN+rVV10": 299.1, "r²SCAN": 310.7, "PBEsol": 253.0, "LDA": 246.0, "HSE06": 296.8}, {"member": "n = 4 (Al28Sc16B4N48)", "r²SCAN+rVV10": 247.1, "r²SCAN": 257.5, "PBEsol": 203.5, "LDA": 197.0, "HSE06": 247.8}, {"member": "n = 8 (Al24Sc16B8N48)", "r²SCAN+rVV10": 262.6, "r²SCAN": 267.2, "PBEsol": 233.6, "LDA": 233.9, "HSE06": 265.3}], "agreement": {"margin": 2.0, "all methods": {"on_each_member's_sign": {"agree": 3, "disagree": 0}, "on_each_pair's_order": {"agree": 3, "disagree": 0}}, "r²SCAN against r²SCAN+rVV10": {"on_each_member's_sign": {"agree": 3, "disagree": 0}, "on_each_pair's_order": {"agree": 3, "disagree": 0}, "mean_difference": 8.87, "mean_absolute_difference_as_percent_of_the_mean_size": 3.3, "mean_absolute_difference_in_changes_between_members_as_percent_of_their_mean_size": 13.5}, "PBEsol against r²SCAN+rVV10": {"on_each_member's_sign": {"agree": 3, "disagree": 0}, "on_each_pair's_order": {"agree": 3, "disagree": 0}, "mean_difference": -39.6, "mean_absolute_difference_as_percent_of_the_mean_size": 14.7, "mean_absolute_difference_in_changes_between_members_as_percent_of_their_mean_size": 32.9}, "LDA against r²SCAN+rVV10": {"on_each_member's_sign": {"agree": 3, "disagree": 0}, "on_each_pair's_order": {"agree": 3, "disagree": 0}, "mean_difference": -44.0, "mean_absolute_difference_as_percent_of_the_mean_size": 16.3, "mean_absolute_difference_in_changes_between_members_as_percent_of_their_mean_size": 46.9}, "HSE06 against r²SCAN+rVV10": {"on_each_member's_sign": {"agree": 3, "disagree": 0}, "on_each_pair's_order": {"agree": 3, "disagree": 0}, "mean_difference": 0.367, "mean_absolute_difference_as_percent_of_the_mean_size": 0.7, "mean_absolute_difference_in_changes_between_members_as_percent_of_their_mean_size": 9.6}}}, {"quantity": "the barrier on the lowest free path found, in meV per formula unit", "methods_and_checks": ["DFT, from structures that the learned potential PET-MAD proposed. Each semilocal functional has its own relaxations, and any other method is a single point on those of r²SCAN+rVV10. A film is a bulk cell, strained from its own composition's stress-free wurtzite phase. A barrier is its top over the starting state, so it leaves out the larger climb from any lower structure on the way. On a free path the rows of atoms needn't reverse in step, so its barrier depends on the cell's size. The main method is r²SCAN+rVV10. The other methods have only the saddle that is highest in the main one. Barriers have no measured values. The nearest checks against measurements follow, for r²SCAN+rVV10. The steepest slope of a uniform reversal's energy against its polarisation, in stress-free cells, against alloy films' coercive fields: 4.0 times as large on 9 values (mark 50%). This missed our marks. In clamped AlScN it's 6 times. Films switch by nuclei and moving walls. That slope's relative changes, against those of coercive fields: the changes are 39% off; 12 of 14 go the right way. This met our marks."], "members": [{"member": "n = 0 (Al32Sc16N48)", "r²SCAN+rVV10": 66.5, "r²SCAN": 63.1, "PBEsol": 65.1, "LDA": 67.3, "HSE06": 62.0}, {"member": "n = 4 (Al28Sc16B4N48)", "r²SCAN+rVV10": 52.0, "r²SCAN": 48.9, "PBEsol": 49.7, "LDA": 52.0, "HSE06": 47.5}, {"member": "n = 8 (Al24Sc16B8N48)", "note": "Its own record lists a doubt. In PBEsol and LDA no saddle was found near the free path's top, so it has no value there.", "r²SCAN+rVV10": 48.4, "r²SCAN": 48.2, "HSE06": 50.8}], "agreement": {"margin": 2.0, "all methods": {"on_each_member's_sign": {"agree": 3, "disagree": 0}, "on_each_pair's_order": {"agree": 2, "disagree": 1}}, "r²SCAN against r²SCAN+rVV10": {"on_each_member's_sign": {"agree": 3, "disagree": 0}, "on_each_pair's_order": {"agree": 2, "disagree": 0, "too_close_to_tell": 1}, "mean_difference": -2.23, "mean_absolute_difference_as_percent_of_the_mean_size": 4.0, "mean_absolute_difference_in_changes_between_members_as_percent_of_their_mean_size": 17.7}, "HSE06 against r²SCAN+rVV10": {"on_each_member's_sign": {"agree": 3, "disagree": 0}, "on_each_pair's_order": {"agree": 2, "disagree": 1}, "mean_difference": -2.2, "mean_absolute_difference_as_percent_of_the_mean_size": 6.8, "mean_absolute_difference_in_changes_between_members_as_percent_of_their_mean_size": 38.1}, "PBEsol against r²SCAN+rVV10": {"on_each_member's_sign": {"agree": 2, "disagree": 0}, "on_each_pair's_order": {"agree": 1, "disagree": 0}, "mean_difference": -1.85, "mean_absolute_difference_as_percent_of_the_mean_size": 3.1, "mean_absolute_difference_in_changes_between_members_as_percent_of_their_mean_size": 6.2}, "LDA against r²SCAN+rVV10": {"on_each_member's_sign": {"agree": 2, "disagree": 0}, "on_each_pair's_order": {"agree": 1, "disagree": 0}, "mean_difference": 0.4, "mean_absolute_difference_as_percent_of_the_mean_size": 0.7, "mean_absolute_difference_in_changes_between_members_as_percent_of_their_mean_size": 5.5}}}, {"quantity": "the polarisation that reverses by the layered hexagonal structure, in μC/cm²", "methods_and_checks": ["DFT, from structures that the learned potential PET-MAD proposed. Each semilocal functional has its own relaxations, and any other method is a single point on those of r²SCAN+rVV10. A film is a bulk cell, strained from its own composition's stress-free wurtzite phase. The nearest checks against measurements follow, for r²SCAN+rVV10. The polarisation, against the remanent one of AlScN, AlBN, AlYN, AlGdN, GaScN and ZnMgO films: 7% off on 15 values (mark 10%); the changes are 37% off; 6 of 6 go the right way. This met our marks."], "members": [{"member": "n = 0 (Al32Sc16N48)", "r²SCAN+rVV10": 117.2, "r²SCAN": 117.7, "PBEsol": 115.6, "LDA": 116.3}, {"member": "n = 4 (Al28Sc16B4N48)", "r²SCAN+rVV10": 105.1, "r²SCAN": 105.9, "PBEsol": 103.1, "LDA": 103.3}, {"member": "n = 8 (Al24Sc16B8N48)", "r²SCAN+rVV10": 108.2, "r²SCAN": 108.8, "PBEsol": 105.7, "LDA": 106.3}], "agreement": {"margin": 0.3, "all methods": {"on_each_member's_sign": {"agree": 3, "disagree": 0}, "on_each_pair's_order": {"agree": 3, "disagree": 0}}, "r²SCAN against r²SCAN+rVV10": {"on_each_member's_sign": {"agree": 3, "disagree": 0}, "on_each_pair's_order": {"agree": 3, "disagree": 0}, "mean_difference": 0.633, "mean_absolute_difference_as_percent_of_the_mean_size": 0.6, "mean_absolute_difference_in_changes_between_members_as_percent_of_their_mean_size": 2.5}, "PBEsol against r²SCAN+rVV10": {"on_each_member's_sign": {"agree": 3, "disagree": 0}, "on_each_pair's_order": {"agree": 3, "disagree": 0}, "mean_difference": -2.03, "mean_absolute_difference_as_percent_of_the_mean_size": 1.8, "mean_absolute_difference_in_changes_between_members_as_percent_of_their_mean_size": 7.4}, "LDA against r²SCAN+rVV10": {"on_each_member's_sign": {"agree": 3, "disagree": 0}, "on_each_pair's_order": {"agree": 3, "disagree": 0}, "mean_difference": -1.53, "mean_absolute_difference_as_percent_of_the_mean_size": 1.4, "mean_absolute_difference_in_changes_between_members_as_percent_of_their_mean_size": 8.3}}}]}